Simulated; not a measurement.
{"formula": "MgRh2Al10", "space_group": "Cmcm", "property": "electric field gradients and quadrupole couplings", "method": {"name": "r²SCAN", "program": "dft", "known_error": "In our tests on 74 crystals, 83 quadrupole couplings of various elements lay typically 10% from the measured ones, and within 25% four times in five, though small ones can be far off."}, "notes": ["The gradients are for atoms at rest. Vzz is the tensor's principal value of largest size. A coupling is the size of eQVzz/h, for the isotope's tabulated quadrupole moment Q (Stone, IAEA, INDC(NDS)-0833, 2021). A site's number counts its element's sites in the structure's order."], "caution": "Some of these results are doubtful; see the notes after them.", "structure": {"cell": {"a": 9.05, "b": 10.128, "c": 9}, "sites": [["Mg", "4c", 0, 0.1278, 0.25], ["Rh", "8d", 0.25, 0.25, 0], ["Al", "8e", 0.2264, 0, 0], ["Al", "8f", 0, 0.1498, 0.5991], ["Al", "8f", 0, 0.3768, 0.0514], ["Al", "8g", 0.1476, 0.6259, 0.25], ["Al", "8g", 0.2197, 0.3634, 0.25]], "relaxed_in": "r²SCAN", "starting_structure": "a calculated one from the Alexandria database"}, "values": {"sites": {"Mg": {"Vzz_1e21_V_per_m2": -0.65, "asymmetry": 0.47, "isotope": "25Mg", "quadrupole_coupling_size_MHz": 3.12, "highest_NQR_line_MHz": 0.901}, "Rh": {"Vzz_1e21_V_per_m2": 1.58, "asymmetry": 0.07}, "Al1": {"Vzz_1e21_V_per_m2": -3.19, "asymmetry": 0.03, "Vzz_axis": "along b (towards a neighbouring Rh)", "isotope": "27Al", "quadrupole_coupling_size_MHz": 11.3, "highest_NQR_line_MHz": 3.39}, "Al2": {"Vzz_1e21_V_per_m2": 1.57, "asymmetry": 0.4, "Vzz_axis": "at 84° to its shortest bond (to Rh)", "isotope": "27Al", "quadrupole_coupling_size_MHz": 5.56, "highest_NQR_line_MHz": 1.62}, "Al3": {"Vzz_1e21_V_per_m2": 2.18, "asymmetry": 0.07, "Vzz_axis": "at 75° to its shortest bond (to Rh)", "isotope": "27Al", "quadrupole_coupling_size_MHz": 7.72, "highest_NQR_line_MHz": 2.31}, "Al4": {"Vzz_1e21_V_per_m2": -0.47, "asymmetry": 0.64, "Vzz_axis": "towards a neighbouring Al", "isotope": "27Al", "quadrupole_coupling_size_MHz": 1.66, "highest_NQR_line_MHz": 0.466}, "Al5": {"Vzz_1e21_V_per_m2": 2.67, "asymmetry": 0.42, "Vzz_axis": "at 89° to its shortest bond (to Rh)", "isotope": "27Al", "quadrupole_coupling_size_MHz": 9.45, "highest_NQR_line_MHz": 2.75}}}, "ground_state": {"method": "r²SCAN", "program": "dft", "energy_above_hull_meV_per_atom": 17, "magnetic_order": "none"}, "notes_on_the_results": {"notes": ["At Al4, a coarser mesh of k-points changes the gradient by 8%.", "By Löwdin's projections, Al1's p orbital along the axis of Vzz holds 0.82 electrons, and the two across it 0.70 each on average; Al3's p orbital along the axis of Vzz holds 0.66 electrons, and the two across it 0.78 each on average; Al5's p orbital along the axis of Vzz holds 0.72 electrons, and the two across it 0.81 each on average. These counts move charge from anions to cations, so they compare only between sites with like neighbours, and to about 0.03 electron. In our tests an imbalance of under 0.2 electron followed the gradient poorly.", "At Mg and Rh, a coarser mesh of k-points may change the gradient by up to a quarter, or by 0.04 × 10²¹ V/m² where it is small."]}, "run_times": {"this_property": ["r²SCAN single point with electric field gradients, 2 runs (26 atoms): 9 s (128 k-points) and 12 s (256 k-points) on 16 vCPUs (AMD EPYC).", "r²SCAN single point (26 atoms, 240 k-points): 10 s on 16 vCPUs (AMD EPYC).", "Together these used 8.3 vCPU-minutes."]}}